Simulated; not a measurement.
{"formula": "MgNiSi", "space_group": "I4/mmm", "property": "electric field gradients and quadrupole couplings", "method": {"name": "r²SCAN", "program": "our DFT code", "known_error": "In our tests on 74 crystals, 83 quadrupole couplings of various elements lay typically 10% from the measured ones, and within 25% four times in five, though small ones can be far off."}, "notes": ["The gradients are for atoms at rest. Vzz is the tensor's principal value of largest size. A coupling is the size of eQVzz/h, for the isotope's tabulated quadrupole moment Q (Stone, IAEA, INDC(NDS)-0833, 2021).", "The gradient at Ni is less sure than the known error says. In our repeats of gradients over 0.3 × 10²¹ V/m² that passed our other checks, our DFT code's and VASP's sizes differed by over a quarter at 17 of 48 sites of Ni and 12 of 44 of Ir, against 4% of all others."], "caution": "Some of these results are doubtful; see the notes after them.", "structure": {"cell": {"a": 3.897, "c": 11.813}, "sites": [["Mg", "4e", 0, 0, 0.1574], ["Ni", "4c", 0, 0.5, 0], ["Si", "4e", 0, 0, 0.391]], "relaxed_in": "r²SCAN", "starting_structure": "a calculated one from the Alexandria database"}, "values": {"sites": {"Mg": {"Vzz_1e21_V_per_m2": -0.9, "asymmetry": 0.0, "Vzz_axis": "along c (towards a neighbouring Si)", "isotope": "25Mg", "quadrupole_coupling_size_MHz": 4.32, "highest_NQR_line_MHz": 1.3}, "Ni": {"Vzz_1e21_V_per_m2": -1.81, "asymmetry": 0.27, "isotope": "61Ni", "quadrupole_coupling_size_MHz": 7.11, "highest_NQR_line_MHz": 3.6}, "Si": {"Vzz_1e21_V_per_m2": 0.48, "asymmetry": 0.0}}}, "ground_state": {"method": "r²SCAN", "program": "our DFT code", "energy_above_hull_meV_per_atom": 48, "magnetic_order": "none"}, "notes_on_the_results": {"notes": ["At Ni and Si, a coarser mesh of k-points may change the gradient by up to a quarter, or by 0.04 × 10²¹ V/m² where it is small.", "The remaining notes are on the crystal's structure and ground state.", "The crystal lies 48 meV per atom above another structure of this formula, one built by analogy with a form of MgNiGe, in space group Pnma."]}, "run_times": {"this_property": ["Our DFT code, r²SCAN single point with electric field gradients (6 atoms, 4,608 k-points): 5 s on 16 vCPUs (AMD EPYC).", "Our DFT code, r²SCAN single point with electric field gradients (6 atoms, 2,048 k-points): 23 s on 4 vCPUs (Intel Xeon).", "Together these used 2.9 vCPU-minutes."]}}